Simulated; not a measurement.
{"formula": "CuMn5Cl12", "space_group": "C2/m", "property": "magnetic ground state among collinear orders", "method": {"name": "r²SCAN+U+rVV10 (U = 1.7 eV on Mn)", "program": "dft", "known_error": "On oxides and halides with a U in our tests, it told rightly whether a magnet has a net moment or is an antiferromagnet in 158 of 184, missed measured ordered moments by 0.3 μB on average, and gave an order to 10 of 11 that really have none. Its competing phases and elements may have used any of our builds. Put on one zero, their energies agreed within 0.13 meV per atom in nine of ten, but about one magnetic run in fifty ended in another state."}, "notes": ["The moments are spins alone, and a site's is that within a sphere whose radius is about 0.4 of its atom's shortest bond.", "A label such as Mn1 counts that element's sites, in the structure's order.", "r²SCAN binds monovalent Cu in halides too weakly against divalent Cu and the metal, by 0.3 to 0.5 eV for each Cu atom in our tests against measurement. So it makes the real CuCl, CuBr and CuI unstable, and halides with less Cu too stable."], "caution": "Some of these results are doubtful; see the notes after them.", "structure": {"cell": {"a": 6.422, "b": 10.849, "c": 11.771, "beta": 80.51}, "sites": [["Cu", "2a", 0, 0, 0], ["Mn", "2d", 0, 0.5, 0.5], ["Mn", "4g", 0, 0.3384, 0], ["Mn", "4h", 0, 0.1667, 0.5], ["Cl", "4i", 0.2043, 0, 0.3798], ["Cl", "4i", 0.389, 0, 0.8734], ["Cl", "8j", 0.117, 0.1557, 0.1126], ["Cl", "8j", 0.2043, 0.3328, 0.3787]], "relaxed_in": "r²SCAN+U+rVV10 (U = 1.7 eV on Mn)", "starting_structure": "a calculated one from the Alexandria database"}, "values": {"magnetic_order": "ferrimagnetic", "kind_of_order_is_decided_in_this_method": false, "net_moment_μB_per_formula_unit": 24.0, "magnetisation_T": 0.69, "site_moments_μB": {"Cu": -0.58, "Mn1": 4.5, "Mn2": 4.46, "Mn3": 4.49, "Cl1": 0.08, "Cl2": 0.06, "Cl3": -0.04, "Cl4": 0.08}, "list_of_orders": [{"order": "the ground state's order (spins opposed in none of the Mn2–Mn2 pairs at 3.51 Å, none of the Mn1–Mn3 pairs at 3.61 Å, all of the Cu–Mn2 pairs at 3.66 Å, none of the Mn1–Mn2 pairs at 6.15 Å and all of the Cu–Mn1 pairs at 6.23 Å)", "energy_meV_per_magnetic_atom": -3.8}, {"order": "spins opposed in none of the Mn2–Mn2 pairs at 3.51 Å, none of the Mn1–Mn3 pairs at 3.61 Å, all of the Cu–Mn2 pairs at 3.66 Å, half of the Mn1–Mn2 pairs at 6.15 Å and half of the Cu–Mn1 pairs at 6.23 Å", "energy_meV_per_magnetic_atom": -3.6}, {"order": "spins opposed in all of the Mn2–Mn2 pairs at 3.51 Å, none of the Mn1–Mn3 pairs at 3.61 Å, 1/3 of the Cu–Mn2 pairs at 3.66 Å, half of the Mn1–Mn2 pairs at 6.15 Å and none of the Cu–Mn1 pairs at 6.23 Å", "energy_meV_per_magnetic_atom": -3.6}, {"order": "parallel spins", "energy_meV_per_magnetic_atom": 0}]}, "ground_state": {"method": "r²SCAN+U+rVV10", "program": "dft", "energy_above_hull_meV_per_atom": 14}, "notes_on_the_results": {"notes": ["By their coarse meshes of k-points, the list's energies can be several meV off.", "The magnetic order is undecided, since the lowest states are too close to rank with confidence. One of them has opposed spins and no net moment, and the values are for another. Spins are parallel out to 3.62 Å, and opposed in all of the Cu–Mn2 pairs at 3.66 Å and in none of the Mn3–Mn3 pairs at 3.68 Å.", "No state is clearly lower than this one, of those found from 54 collinear starts. The list's distances and energies, per Cu or Mn atom, are from rougher runs with fewer k-points, on the structure relaxed from parallel spins. With the two compared states relaxed and with the full k-points, this state lies 4.0 meV per Cu or Mn atom below parallel spins. The gap depends on the order: in r²SCAN+U+rVV10 and on the same k-points, another state, with opposed spins and no net moment, has a gap that is 0.06 eV wider. The list leaves out further states, from −3.4 up.", "The crystal has moments on Cu, which has no U, and in our tests on such compounds the gap in r²SCAN+U+rVV10 was typically a third of HSE06's."]}}